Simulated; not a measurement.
{"formula": "C14H6S4", "space_group": "C2/c", "property": "orbital make-up of the electronic states", "method": {"name": "r²SCAN+rVV10, with Löwdin's projections of the states", "program": "our DFT code", "known_error": "In our tests on 61 crystals, our DFT code and VASP agreed within 0.05 eV on a centre and 1 point on a share nine times in ten, but another choice of orbitals often changes a share by 10 to 60% of itself, and typically moves a centre by 0.1 eV, or by 0.3 for an early metal's d and 0.7 for a metal's p."}, "notes": ["Our DFT code projects the states on free atoms' orbitals, made orthogonal by Löwdin's method, and our own script averages over energy, so counts and shares are approximate.", "A shell's centre is the mean energy of the middle 80% of its filled states, over all its element's atoms, and its marks are the means around their 10% and 90% points. Its count includes its share of the bonds, so a formally empty shell has one too.", "Energies are from the valence-band top, and states are counted down to −12 eV, or −17 for C 2p and S 3p. A shell may have gaps between its marks, so its centre is a mean and needn't be a level. Weight in a distant band can pull a mark far out, and the centre too.", "The shares of the highest filled and the lowest empty state are means over any states that are degenerate with them. Those within 0.3 eV can differ, since a flatter band nearby can outweigh that state.", "The rest of the states lies in shells that aren't named, such as most elements' outer s, or in no orbital, as between the atoms.", "The remaining notes are on the crystal's structure and ground state.", "In a crystal of molecules, the gap in r²SCAN+rVV10 was typically 35 to 45% narrower than by G₀W₀ in our tests."], "values": {"filled_shells": {"C 2p": {"electrons_per_atom": 3.0, "centre_eV": null, "lower_mark_eV": null, "upper_mark_eV": -1.7}, "H 1s": {"electrons_per_atom": 0.7, "centre_eV": -7.21, "lower_mark_eV": -10.5, "upper_mark_eV": -4.6}, "S 3p": {"electrons_per_atom": 3.9, "centre_eV": -4.42, "lower_mark_eV": -8.9, "upper_mark_eV": -1.2}}, "shares_within_0.3_eV_of_the_valence_band_top_percent": {"C 2p": 89, "S 3p": 9, "the rest": 2}, "shares_within_0.3_eV_of_the_conduction_band_bottom_percent": {"C 2p": 80, "S 3p": 14, "the rest": 5}, "shares_of_the_highest_filled_state_percent": {"C 2p": 89, "S 3p": 9, "the rest": 1}, "shares_of_the_lowest_empty_state_percent": {"C 2p": 81, "S 3p": 13, "the rest": 5}}, "structure": {"cell": {"a": 18.337, "b": 4.309, "c": 14.78, "beta": 95.96}, "sites": [["C", "8f", 0.0273, 0.0728, 0.4155], ["C", "8f", 0.0394, 0.1939, 0.0632], ["C", "8f", 0.0658, 0.1188, 0.9785], ["C", "8f", 0.09, 0.3937, 0.1143], ["C", "8f", 0.1516, 0.4693, 0.0719], ["C", "8f", 0.1768, 0.2648, 0.7059], ["C", "8f", 0.2013, 0.3328, 0.6237], ["H", "8f", 0.0481, 0.1292, 0.3514], ["H", "8f", 0.2031, 0.1196, 0.7592], ["H", "8f", 0.2521, 0.2442, 0.6026], ["S", "8f", 0.094, 0.4372, 0.7199], ["S", "8f", 0.1506, 0.2921, 0.9662]], "relaxed_in": "r²SCAN+rVV10", "starting_structure": "a measured one from the Crystallography Open Database"}, "ground_state": {"method": "r²SCAN+rVV10", "program": "our DFT code", "energy_above_hull_meV_per_atom": 196, "magnetic_order": "none"}, "notes_on_the_results": {"notes": ["Part of C 2p lies far down, among the s bands, which pull its lower mark down to −12.5 eV, and can pull its centre too, which comes out at −6.20 eV, so neither is given as a value."]}, "run_times": {"this_property": ["Our DFT code, r²SCAN+rVV10 single point with density of states (48 atoms, 108 k-points, 676-point k-mesh for the density of states): 2.6 min on 16 vCPUs (Intel Xeon)."]}}